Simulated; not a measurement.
{"formula": "ZrAl3", "space_group": "I4/mmm", "property": "relaxed structure and ground state", "method": {"name": "PBEsol", "program": "VASP 6.6.1", "in_general": "The crystal is relaxed with density functional theory in VASP, a plane-wave PAW code, using PBEsol, a GGA functional, with spin. DFT starts from a learned potential's guess (PET-MAD or PET-OMat) where that lies near the starting structure, and from the starting structure too where the guess goes far. A few collinear magnetic orders are tried wherever a moment survives, and the relaxation keeps the starting symmetry unless such an order lowers it. All this is at 0 K, for perfectly ordered crystals, without zero-point energy, spin–orbit coupling, a Hubbard U or long-range dispersion forces. VASP gives the energies, forces and stresses, and our own optimiser moves the atoms and the cell, with the stress corrected for the finite cutoff."}, "structure": {"cell": {"a": 3.987, "c": 17.178}, "sites": [["Zr", "4e", 0, 0, 0.1187], ["Al", "4c", 0, 0.5, 0], ["Al", "4d", 0, 0.5, 0.25], ["Al", "4e", 0, 0, 0.3747]], "relaxed_in": "PBEsol", "starting_structure": "a measured one from the Crystallography Open Database", "before_relaxation": {"space_group": "I4/mmm", "cell": {"a": 3.999, "c": 17.283}, "sites": [["Zr", "4e", 0, 0, 0.1189], ["Al", "4c", 0, 0.5, 0], ["Al", "4d", 0, 0.5, 0.25], ["Al", "4e", 0, 0, 0.375]]}}, "values": {"volume_Å3_per_atom": 17.07, "density_g_per_cm3": 4.19, "formation_energy_eV_per_atom": -0.504, "band_gap_eV": 0.0, "magnetic_order": "none"}, "measured": ["Measured at an unlisted temperature: a = 3.999 Å and c = 17.283 Å (Ma et al., Acta Crystallographica B, 1992; COD 2100751). The relaxed volume is 1.2% smaller. In the measured cell, the relaxed fractional coordinates put every atom within 0.01 Å of its measured place."], "notes_on_the_results": {"notes": ["Relaxed ZrAl₃: space group I4/mmm, 8 atoms in the primitive cell, 17.07 Å³ per atom, 4.19 g/cm³", "Neighbours: Zr has 12 Al (4 at 2.82, 4 at 2.85 and 4 at 3.01 Å) [cuboctahedron]. Al1 has 8 Al (4 at 2.82 and 4 at 2.93 Å) and 4 Zr at 2.85 Å [cuboctahedron]. Al2 has 8 Al (4 at 2.82 and 4 at 2.93 Å) and 4 Zr at 3.01 Å [cuboctahedron]. Al3 has 4 Zr at 2.82 Å and 8 Al at 2.93 Å [cuboctahedron]. The shortest Zr–Zr distance is 3.99 Å.", "Formation energy: −0.504 eV per atom, from hcp Zr (space group P6_3/mmc) and fcc Al (space group Fm-3m).", "Magnetism: no moments survive from a start with parallel spins.", "Band gap (PBEsol): none, so it is a metal. Its electrons could fill whole bands, but these overlap the next by at least 1.92 eV. The density of states at the Fermi level, averaged over about 0.1 eV, is 0.24 per eV per atom."]}, "run_times": {"this_calculation": ["VASP, PBEsol single point, 2 runs (8 atoms): 19 s (75 k-points, spin-polarised, light settings) and 33 s (400 k-points) on 16 vCPUs (AMD EPYC).", "The learned potential PET-OMat, finite-difference Hessian to precondition DFT's relaxation, 2 runs (8 atoms): 11 to 12 s each on 4 vCPUs (Intel Xeon).", "VASP, PBEsol relaxation, 2 runs (8 atoms, 3 steps): 40 s (400 k-points) and 56 s (144 k-points) on 16 vCPUs.", "VASP, PBEsol single point with band energies (8 atoms, 400 k-points, bands at 87 k-points): 50 s on 16 vCPUs (AMD EPYC).", "Together these used 54 vCPU-minutes."]}}